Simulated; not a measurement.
{"title": "NH₂(g) + H* → NH₃(g), at a surface C atom on H-covered diamond(111)", "sort": "abstraction by a radical", "process": "epitaxy on diamond from the vapour, or its doping, pretreatment or contamination", "equation": "NH₂(g) + H* → NH₃(g)", "surface": "H-covered diamond(111): unreconstructed. Each dangling bond bears H. The site is a surface C atom. In the equation, * marks a group on the surface.", "molecules": ["the amino radical"], "series": [{"series": "abstraction by a radical, as the reaction changes (crystal: diamond; face: (111); cover of the other sites: H; at a surface C atom)", "what_changes": "the reaction", "here": "NH₂(g) + H* → NH₃(g)"}, {"series": "abstraction by a radical, as the face changes (reaction: NH₂(g) + H* → NH₃(g); crystal: diamond; cover of the other sites: H; at a surface C atom)", "what_changes": "the face", "here": "(111)"}], "method": {"slab": "The slab has 6 atomic layers, and was built at the bulk's r²SCAN+rVV10 lattice constants. Its lowest two layers are held, as is the underside's ending of H. The top's reconstruction and cover were chosen, and weren't tested against others. For this record DFT relaxed all but the 48 held atoms of the slab's 128 (C₉₆H₃₂), in a periodic cell of 10.06 by 10.06 Å at 120° (0.88 nm²) that is 22.5 Å high.", "dft": "Plane-wave PAW DFT in our DFT code, with a cutoff of 510 eV (around which the plane waves fade out), a 2×2 mesh of k-points shifted from Γ by 0.5 and 0.5 of a step, Gaussian smearing of 0.02 eV and a dipole correction. Each gas is one molecule in a box, at the same cutoff. Structures were converged on r²SCAN+rVV10's own forces, to 0.03 eV/Å unless a doubt says otherwise, by our optimiser, in which a learned potential only chooses the next point. Each energy is then a single point with a search for lower electronic states, magnetic ones included. The values in HSE06-D3(BJ), rev-vdW-DF2 and RPBE are such single points on r²SCAN+rVV10's structures, and not those methods' own minima or saddles. RPBE has no dispersion term, so can put a state that dispersion binds, as it does a large adsorbed molecule, far too high. The values on a finer k-mesh are single points on the same structures. VASP 6.6.1 repeated r²SCAN+rVV10's single points, with its own PAW datasets and a cutoff of 600 eV.", "search": "Paths were searched with the potential PET-MAD (PET-MAD-S 1.6, learned from r²SCAN without spin), with D3(BJ) added. From 1 choice of reacting atoms it relaxed 80 poses with the bonds half made, tried to climb from 6 of them to saddles, and drove the bonds from 10 other starts, and found 10 paths, repeats included. One of the lowest paths was then tried in DFT. Each saddle has a negative curvature in DFT, and was followed down on both sides. A lower path, or another reaction altogether, may exist. Any barrier between the gas and the path's start wasn't searched for in DFT.", "clusters": "A value “on a cluster” is the slab's in HSE06-D3(BJ), plus the named method's less HSE06-D3(BJ)'s on C4H12N, which is cut from each structure around the reacting atoms, with H on its 9 cut bonds. A gas is its own cluster. Those runs are our DFT code's, all-electron and scalar-relativistic, with the functionals in x2c-TZVPPall with added diffuse functions, and with no counterpoise correction. CCSD(T) is on restricted Hartree–Fock orbitals, with a frozen core and frozen natural orbitals, in x2c-TZVPPall, and MP2 adds the step to x2c-QZVPPall with diffuse functions, without extrapolating. Whatever the cluster leaves out, such as most of a molecule's binding by dispersion, stays the hybrid's. As a test of the cut, the change from r²SCAN+rVV10 to HSE06-D3(BJ) in the barrier differs by 0.00 eV between cluster and slab, or 4% of that value.", "zero_point_terms": "They are harmonic, from the vibrations of 8 atoms at and around the reacting bonds, with all the others held. Each is for r²SCAN+rVV10's own states, and needn't suit a method whose value is between others.", "warnings": "The optimiser's points go through the program's interface for dynamics, which can warn of a trajectory's energy whenever the search jumps to an unrelated structure. A real change of electronic state at a given structure shows against its single point, and is then listed as a doubt."}, "known_errors": ["This sort of step missed our check against measurements. Against 3 measured activation energies for an H atom to take hydrogen from silicon or diamond, with zero-point terms added and the lowest of our mechanisms for each, r²SCAN+rVV10 was off by 0.15 eV on average (131% of their mean size), and too low in each. Most of that error is diamond's, as silicon has almost no barrier.", "In 94 random steps of this kind, a second search with two to four times the tries found a path more than 0.1 eV lower, or one with no barrier, in 6, where barriers averaged 1.0 eV. Six slower ones hadn't ended, and neither search can find a mechanism that wasn't among its routes.", "On our structures, mostly of non-metals, VASP's single points repeated 133 of r²SCAN+rVV10's barriers to 0.008 eV on average (1% of their mean size), and 159 reaction energies to 0.012 eV (1%). A finer k-mesh moved such values by under 0.01 eV on average (under 1%), and by 0.17 eV at most.", "Energies are electronic ones, extrapolated to no smearing, with no zero-point, thermal or entropy terms and no spin–orbit coupling. They hold for this slab and coverage, and the slab's size wasn't varied for this case."], "reacting_bonds": {"site_and_mechanism": "the radical bonds to the H atom", "bonds_to_form": ["N129–H127"], "bonds_to_break": ["C6–H127"]}, "outcome": "One saddle was found on the path. The path's largest rise is from the path's end to the products apart.", "values": [{"quantity": "barrier", "definition": "The energy of the saddle less that of intermediate 1.", "eV": {"r²SCAN+rVV10": 0.11, "CCSD(T) on a cluster": 0.36, "HSE06-D3(BJ)": 0.18, "rev-vdW-DF2": 0.02, "RPBE": 0.16, "ωB97M-V on a cluster": 0.33, "r²SCAN+rVV10 on a finer k-mesh": 0.11, "r²SCAN+rVV10 in VASP": 0.11}, "agreement": "The slab's 3 methods with dispersion span 0.16 eV, or 145% of r²SCAN+rVV10's value.", "zero_point_term_to_add_eV": {"r²SCAN+rVV10": -0.08}}, {"quantity": "saddle's energy from the gas", "definition": "The energy of the saddle less that of the reactants apart. It's negative where the saddle lies below the gas's level.", "eV": {"r²SCAN+rVV10": -0.07, "CCSD(T) on a cluster": 0.25, "HSE06-D3(BJ)": 0.03, "rev-vdW-DF2": -0.21, "RPBE": 0.17, "ωB97M-V on a cluster": 0.21, "r²SCAN+rVV10 on a finer k-mesh": -0.07, "r²SCAN+rVV10 in VASP": -0.08}, "agreement": "The slab's 3 methods with dispersion lie on both sides of zero, and span 0.24 eV. RPBE, without dispersion, has the opposite sign to r²SCAN+rVV10. CCSD(T) on a cluster has the opposite sign to r²SCAN+rVV10. ωB97M-V on a cluster has the opposite sign to r²SCAN+rVV10.", "zero_point_term_to_add_eV": {"r²SCAN+rVV10": -0.04}}, {"quantity": "reverse barrier", "definition": "The energy of the saddle less that of the path's end.", "eV": {"r²SCAN+rVV10": 0.58, "CCSD(T) on a cluster": 0.74, "HSE06-D3(BJ)": 0.66, "rev-vdW-DF2": 0.49, "RPBE": 0.68, "ωB97M-V on a cluster": 0.75, "r²SCAN+rVV10 on a finer k-mesh": 0.58, "r²SCAN+rVV10 in VASP": 0.57}, "agreement": "The slab's 3 methods with dispersion span 0.17 eV, or 29% of r²SCAN+rVV10's value.", "zero_point_term_to_add_eV": {"r²SCAN+rVV10": -0.15}}, {"quantity": "largest rise", "definition": "Each method's own largest rise from one state to a later one, between the reactants and the products, among the states that it calculated. In r²SCAN+rVV10 it's from the path's end to the products apart.", "eV": {"r²SCAN+rVV10": 0.24, "CCSD(T) on a cluster": 0.36, "HSE06-D3(BJ)": 0.22, "rev-vdW-DF2": 0.22, "RPBE": 0.17, "ωB97M-V on a cluster": 0.33, "r²SCAN+rVV10 on a finer k-mesh": 0.24, "r²SCAN+rVV10 in VASP": 0.24}, "agreement": "The slab's 3 methods with dispersion span 0.02 eV, or 8% of r²SCAN+rVV10's value.", "zero_point_term_to_add_eV": {"r²SCAN+rVV10": -0.04}}, {"quantity": "adsorption energy", "definition": "The energy of intermediate 1 less that of the reactants apart. It's negative where the gas binds, before it reacts. Only places near the reacting sites were searched.", "eV": {"r²SCAN+rVV10": -0.19, "CCSD(T) on a cluster": -0.11, "HSE06-D3(BJ)": -0.15, "rev-vdW-DF2": -0.23, "RPBE": 0.0, "ωB97M-V on a cluster": -0.12, "r²SCAN+rVV10 on a finer k-mesh": -0.19, "r²SCAN+rVV10 in VASP": -0.19}, "agreement": "The slab's 3 methods with dispersion agree on the sign, and span 0.08 eV, or 42% of r²SCAN+rVV10's value.", "zero_point_term_to_add_eV": {"r²SCAN+rVV10": 0.05}}, {"quantity": "reaction energy", "definition": "The energy of the products apart less that of the reactants apart. It's negative where the step releases energy. The surface after was relaxed from this path's end, and may not be in its lowest form.", "eV": {"r²SCAN+rVV10": -0.42, "CCSD(T) on a cluster": -0.29, "HSE06-D3(BJ)": -0.4, "rev-vdW-DF2": -0.48, "RPBE": -0.54, "ωB97M-V on a cluster": -0.34, "r²SCAN+rVV10 on a finer k-mesh": -0.42, "r²SCAN+rVV10 in VASP": -0.41}, "agreement": "The slab's 3 methods with dispersion agree on the sign, and span 0.08 eV, or 19% of r²SCAN+rVV10's value. RPBE, without dispersion, has the same sign as r²SCAN+rVV10.", "zero_point_term_to_add_eV": {"r²SCAN+rVV10": 0.07}}, {"quantity": "reaction energy before anything leaves", "definition": "The energy of the path's end less that of the reactants apart.", "eV": {"r²SCAN+rVV10": -0.65, "CCSD(T) on a cluster": -0.49, "HSE06-D3(BJ)": -0.63, "rev-vdW-DF2": -0.7, "RPBE": -0.52, "ωB97M-V on a cluster": -0.54, "r²SCAN+rVV10 on a finer k-mesh": -0.65, "r²SCAN+rVV10 in VASP": -0.65}, "agreement": "The slab's 3 methods with dispersion agree on the sign, and span 0.07 eV, or 11% of r²SCAN+rVV10's value. RPBE, without dispersion, has the same sign as r²SCAN+rVV10.", "zero_point_term_to_add_eV": {"r²SCAN+rVV10": 0.11}}, {"quantity": "desorption energy of what leaves", "definition": "The energy of the products apart less that of the path's end. It includes the surface's relaxation afterwards, and no barrier to it was searched for.", "eV": {"r²SCAN+rVV10": 0.24, "CCSD(T) on a cluster": 0.2, "HSE06-D3(BJ)": 0.22, "rev-vdW-DF2": 0.22, "RPBE": -0.03, "ωB97M-V on a cluster": 0.2, "r²SCAN+rVV10 on a finer k-mesh": 0.24, "r²SCAN+rVV10 in VASP": 0.24}, "agreement": "The slab's 3 methods with dispersion agree on the sign, and span 0.02 eV, or 8% of r²SCAN+rVV10's value.", "zero_point_term_to_add_eV": {"r²SCAN+rVV10": -0.04}}], "rate_constants": {"about": "log₁₀ of rates in s⁻¹ over one saddle at one site, by harmonic transition-state theory. Each takes its method's energies, and r²SCAN+rVV10's quantum vibrations of the atoms that the zero-point terms cover, with those under 50 cm⁻¹ raised to that. The spread is that of the methods with dispersion. It isn't the whole error, since tunnelling, other paths, anharmonic motion and the other atoms' entropy are left out. None is given where a barrier is too low for the theory, or from a molecule that the method binds by under 3kT. They haven't been checked against measurements, and aren't rates of growth or etching.", "tables": [{"of": "From the gas over the saddle. It's for a free site and an ideal gas at 1 Torr, and holds while adsorbed molecules mostly desorb again. None is given where they would mostly fill the site.", "rates": [{"celsius": 700, "log10_per_second": {"r²SCAN+rVV10": 4.2, "CCSD(T) on a cluster": 2.5, "HSE06-D3(BJ)": 3.6, "rev-vdW-DF2": 4.9, "RPBE": 2.9, "ωB97M-V on a cluster": 2.7}, "spread_in_decades": 2.4}, {"celsius": 900, "log10_per_second": {"r²SCAN+rVV10": 4.2, "CCSD(T) on a cluster": 2.8, "HSE06-D3(BJ)": 3.7, "rev-vdW-DF2": 4.8, "RPBE": 3.2, "ωB97M-V on a cluster": 3.0}, "spread_in_decades": 2.0}, {"celsius": 1100, "log10_per_second": {"r²SCAN+rVV10": 4.3, "CCSD(T) on a cluster": 3.1, "HSE06-D3(BJ)": 3.9, "rev-vdW-DF2": 4.7, "RPBE": 3.4, "ωB97M-V on a cluster": 3.2}, "spread_in_decades": 1.6}]}]}, "notes": ["Where two minima follow each other on the path, the saddle between them wasn't located. They can differ in conformation or in bonding.", "In the potential, 10 of the 10 paths that were found reached the product with no saddle."], "states": {"about": "All of these are r²SCAN+rVV10's, unless a key names another method. An atom's number is its place in the cell, and a bonded neighbour is any atom within about 1.3 times the sum of the covalent radii, which at a saddle can be a mere contact. Energies count from the surface before the step, with any arriving gas far away. An imaginary wavenumber is from DFT's curvature along a direction that the optimiser's model gave, so its size is a lower limit. Stiff vibrations are the harmonic ones above 1300 cm⁻¹, of the atoms around the reacting bonds alone. Atoms' moments are Hirshfeld's. A slab's gap and edges are those of the whole thin slab at its k-points, surface states and underside included, so they aren't the material's own. Those points omit Γ, so they can overstate even the slab's gap, and serve only to compare states. Where a molecule has no bound empty level, its LUMO is a state of its box. The dipole is the whole cell's, and is positive where its positive end is on top.", "in_order": [{"state": "the surface before the step", "is": "a minimum", "lengths_Å": {"C6–H127": 1.1}, "stiff_vibrations_per_cm": [1315, 1317, 2924], "bonded_neighbours_Å": {"C6": "H127 1.10, C18 1.53, C23 1.53, C22 1.53", "H127": "C6 1.10"}, "bader_charges_e": {"C6": 0.02, "H127": -0.04}, "gap_eV": {"r²SCAN+rVV10": 3.37, "HSE06-D3(BJ)": 3.78}, "band_edges_from_the_vacuum_eV": {"r²SCAN+rVV10": {"highest_filled": -3.98, "lowest_empty": -0.61}, "HSE06-D3(BJ)": {"highest_filled": -4.41, "lowest_empty": -0.63}}, "dipole_e_Å": -0.06}, {"state": "the arriving gas", "is": "a molecule of NH₂", "stiff_vibrations_per_cm": [1534, 3362, 3455], "bonded_neighbours_Å": {"N129": "H131 1.03, H130 1.03"}, "bader_charges_e": {"N129": -0.67}, "moments_muB": {"molecule": 1.0, "N129": 0.9}, "homo_lumo_gap_eV": {"r²SCAN+rVV10": 3.94, "HSE06-D3(BJ)": 5.17}}, {"state": "the path's start", "is": "a minimum", "energy_eV": -0.17, "lengths_Å": {"N129–H127": 2.67, "C6–H127": 1.1}}, {"state": "intermediate 1", "is": "a minimum", "energy_eV": -0.19, "lengths_Å": {"N129–H127": 2.09, "C6–H127": 1.11}, "stiff_vibrations_per_cm": [1308, 1527, 2795, 3352, 3444], "bonded_neighbours_Å": {"C6": "H127 1.11, C22 1.53, C23 1.53, C18 1.53", "H127": "C6 1.11", "N129": "H130 1.03, H131 1.03"}, "bader_charges_e": {"C6": 0.0, "H127": 0.01, "N129": -0.72}, "moments_muB": {"cell": 1.0, "N129": 0.81}, "gap_eV": {"r²SCAN+rVV10": 0.53, "HSE06-D3(BJ)": 1.3}, "dipole_e_Å": -0.13}, {"state": "the saddle", "is": "a saddle", "energy_eV": -0.07, "lengths_Å": {"N129–H127": 1.4, "C6–H127": 1.26}, "angles_deg": {"C6–H127–N129": 180}, "imaginary_wavenumber_per_cm": 1011, "stiff_vibrations_per_cm": [1312, 1402, 1535, 3375, 3466], "bonded_neighbours_Å": {"C6": "H127 1.26, C22 1.52, C23 1.52, C18 1.52", "H127": "C6 1.26", "N129": "H130 1.02, H131 1.02"}, "bader_charges_e": {"C6": -0.1, "H127": 0.21, "N129": -0.89}, "moments_muB": {"cell": 1.0, "N129": 0.5, "C6": 0.24}, "gap_eV": {"r²SCAN+rVV10": 1.14, "HSE06-D3(BJ)": 1.93}, "dipole_e_Å": -0.23}, {"state": "the path's end", "is": "a minimum", "energy_eV": -0.65, "lengths_Å": {"N129–H127": 1.02, "C6–H127": 2.23}, "stiff_vibrations_per_cm": [1659, 1666, 3330, 3512, 3572], "bonded_neighbours_Å": {"C6": "C22 1.50, C23 1.50, C18 1.50", "H127": "N129 1.02", "N129": "H131 1.01, H130 1.01, H127 1.02"}, "bader_charges_e": {"C6": -0.1, "H127": 0.36, "N129": -1.08}, "moments_muB": {"cell": 1.0, "C6": 0.55}, "gap_eV": {"r²SCAN+rVV10": 2.09, "HSE06-D3(BJ)": 2.86}, "dipole_e_Å": -0.21}, {"state": "the surface after the step", "is": "a minimum", "bonded_neighbours_Å": {"C6": "C23 1.50, C22 1.50, C18 1.50"}, "bader_charges_e": {"C6": -0.1}, "moments_muB": {"cell": 1.0, "C6": 0.59}, "gap_eV": {"r²SCAN+rVV10": 2.29, "HSE06-D3(BJ)": 3.02}, "band_edges_from_the_vacuum_eV": {"r²SCAN+rVV10": {"highest_filled": -4.1, "lowest_empty": -1.81}, "HSE06-D3(BJ)": {"highest_filled": -4.49, "lowest_empty": -1.48}}, "dipole_e_Å": -0.12}, {"state": "the leaving gas", "is": "a molecule of NH₃", "lengths_Å": {"N129–H127": 1.01}, "stiff_vibrations_per_cm": [1670, 1671, 3472, 3593, 3593], "bonded_neighbours_Å": {"H127": "N129 1.01", "N129": "H131 1.01, H130 1.01, H127 1.01"}, "bader_charges_e": {"H127": 0.35, "N129": -1.05}, "homo_lumo_gap_eV": {"r²SCAN+rVV10": 6.23, "HSE06-D3(BJ)": 6.76}}]}, "structures": {"about": "Positions in Å of the reacting groups and the atoms that hold them, with the vacuum along +z. The slab is periodic in its plane, so two bonded atoms may be printed a cell apart. The minima and saddles are r²SCAN+rVV10's.", "the path's start": "C6 2.52 2.90 11.68; C18 2.52 1.45 11.19; C22 1.26 3.63 11.19; C23 3.77 3.63 11.19; H127 2.52 2.91 12.78; N129 3.07 4.33 14.97; H130 3.17 5.35 15.06; H131 2.06 4.21 14.90", "the saddle": "C6 2.52 2.90 11.64; C18 2.52 1.45 11.20; C22 1.26 3.63 11.20; C23 3.77 3.63 11.20; H127 2.54 2.84 12.90; N129 2.58 2.77 14.29; H130 3.01 3.68 14.49; H131 1.59 2.95 14.48", "the path's end": "C6 2.52 2.90 11.58; C18 2.52 1.45 11.21; C22 1.26 3.63 11.21; C23 3.77 3.63 11.21; H127 2.59 2.82 13.81; N129 2.66 2.71 14.82; H130 3.16 3.53 15.16; H131 1.72 2.78 15.19"}, "run_times": ["relaxations with the learned potential PET-MAD and D3(BJ) (128 atoms): 24 s on 8 vCPUs (AMD EPYC).", "search for the step's paths with the learned potential PET-MAD and D3(BJ) (131 atoms): 699 s on 16 vCPUs (Intel Xeon).", "r²SCAN+rVV10 relaxation in our DFT code, with the learned potential PET-MAD choosing the steps, 2 runs (127 to 128 atoms): 32 to 211 s each on 16 vCPUs (AMD EPYC, Intel Xeon).", "r²SCAN+rVV10 single point in our DFT code, with a search for lower electronic states, 7 runs (127 to 131 atoms): 52 to 199 s each on 16 vCPUs (AMD EPYC, AMD EPYC 9755, Intel Xeon 6975P-C).", "r²SCAN+rVV10 relaxation of a molecule in our DFT code, with the learned potential PET-MAD choosing the steps, 2 runs (3 to 4 atoms): 31 to 79 s each on 8 vCPUs (Intel Xeon).", "r²SCAN+rVV10 single point of a molecule in our DFT code, with a search for lower electronic states, 4 runs (3 to 4 atoms): 20 to 51 s each on 8 vCPUs (AMD EPYC, Intel Xeon).", "r²SCAN+rVV10 search for saddles and their ends in our DFT code, with the learned potential PET-MAD choosing the steps (131 atoms): 1,715 s on 16 vCPUs (AMD EPYC).", "rev-vdW-DF2 single point of a molecule in our DFT code, with a search for lower electronic states, 2 runs (3 to 4 atoms): 14 to 15 s each on 8 vCPUs (AMD EPYC).", "RPBE single point of a molecule in our DFT code, with a search for lower electronic states, 2 runs (3 to 4 atoms): 9 to 31 s each on 8 vCPUs (AMD EPYC, Intel Xeon).", "HSE06-D3(BJ) single point of a molecule in our DFT code, with a search for lower electronic states, 2 runs (3 to 4 atoms): 15 to 20 s each on 8 vCPUs (AMD EPYC, Intel Xeon).", "rev-vdW-DF2 single point in our DFT code, with a search for lower electronic states (128 atoms): 34 s on 16 vCPUs (AMD EPYC).", "RPBE single point in our DFT code, with a search for lower electronic states (128 atoms): 23 s on 16 vCPUs (AMD EPYC).", "HSE06-D3(BJ) single point in our DFT code, with a search for lower electronic states (128 atoms): 16 s on one H200.", "rev-vdW-DF2 single points on 4 structures in our DFT code, with a search for lower electronic states (131 atoms): 392 s on 16 vCPUs (AMD EPYC 9755).", "RPBE single points on 4 structures in our DFT code, with a search for lower electronic states (131 atoms): 195 s on 16 vCPUs (AMD EPYC).", "HSE06-D3(BJ) single points on 4 structures in our DFT code, with a search for lower electronic states (131 atoms): 56 s on one H100.", "r²SCAN+rVV10 single points on 4 structures in our DFT code, with a search for lower electronic states (131 atoms): 1,197 s on 16 vCPUs (Intel Xeon 6975P-C).", "r²SCAN+rVV10 force constants by finite differences in our DFT code, 5 runs (127 to 131 atoms): 142 to 1,024 s each on 16 vCPUs (AMD EPYC, Intel Xeon).", "r²SCAN+rVV10 force constants by finite differences in our DFT code, 2 runs (3 to 4 atoms): 54 to 87 s each on 8 vCPUs (AMD EPYC).", "single points of a molecule or a capped cluster in HSE06-D3(BJ), ωB97M-V, r²SCAN+rVV10, in a triple-zeta basis, in our DFT code, 7 runs (3 to 17 atoms): 4 to 43 s each on 8 vCPUs (AMD EPYC, AMD EPYC 9755).", "CCSD(T) of a molecule or a capped cluster in a triple-zeta basis, with MP2 in a quadruple-zeta one, in our DFT code, 7 runs (3 to 17 atoms): 8 to 194 s each on 8 vCPUs (AMD EPYC, AMD EPYC 9755)."]}